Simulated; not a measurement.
{"what": "The least recoil energy that knocks HfF off a surface, as in sputtering and in the ion step of plasma atomic layer etching", "surface": "bare amorphous HfO₂, then modified (added HF: 1 in the cell, or 0.8 per nm²)", "kick": "It's given to the group HfF, led by its Hf, along the outward normal. All its atoms get the same velocity, whereas a real collision usually hits one. Of a recoil of the Hf alone, only 90% would be the motion of the group as a whole, so its threshold could be quite different.", "series": "Other records change the material, its ending, the modifier, its coverage, the kicked atoms or the angle.", "method": "Born–Oppenheimer molecular dynamics in plane-wave PAW DFT, with r²SCAN in VASP, a cutoff of 400 eV and no dipole correction. It has Γ alone, Gaussian smearing of 0.08 eV, whose free energy it follows, and the PAW files F, H, Hf_pv and O.", "search": "The kicked atoms are given one common velocity, and the rest start still, at 0 K. Velocity Verlet moves them on VASP's forces, with no thermostat and a time step that keeps each move under about 0.1 Å. As bonds stretch, the electrons are solved again from spin-polarised starts, and a lower state is taken. A trial near the threshold then goes back to about where that state became the lower. The energy that it still gains is added to the outward motion of the kicked atoms and their ligands. A trial ends once the leading atom has turned back, or has come clear, with whatever it carries, by 2.5 Å more than the covalent radii's sum and at least 4 Å, or by 0.8 Å less once it's over the whole slab and pulled by under 0.2 eV/Å. One that does neither in 1.6 ps or 700 steps, or that nears the slab's next image, counts as not leaving. One that is clear counts as leaving if it has energy to spare. That is its kinetic energy along the normal, less the binding that remains and the numerical drift of the total energy, of which a hot molecule, or one with atoms that weren't kicked, is charged only its rise's share. The binding comes from the slab and the fragment calculated apart, each neutral and as it stands. Kicks are tried until one that takes it off and one that doesn't lie within 6%. That assumes that a stronger kick never does less, which can fail where the atom runs into others or can take them with it. Where that seemed likely, a weaker kick was tried too.", "limits": "This is one site and one direction, and counts only the first flight. What leaves is taken to be neutral, and the electrons stay in their lowest state that was found. Their total spin is free to change, which a real flight may be too quick for, and would then cost more. There are no vibrations, which would spread the threshold, and no spin–orbit coupling, which would lower it for a heavy open-shell atom. It isn't the ion energy at which sputtering begins, since an ion passes on only part of its energy, and that has to be turned outwards.", "check_against_measurements": "Three thresholds in r²SCAN were checked against electron-beam damage. A threshold's largest part is the energy to free an atom, which was checked by 24 elements' cohesive energies, without zero-point or spin–orbit terms. In r²SCAN those are a mean of 0.36 eV (6%) off, and the differences between elements 0.51 eV (25%), of which 94% have the right sign. The three thresholds meet the marks that were set beforehand, and those differences miss theirs, of 20%. Neither check has a surface of this sort, so it's unchecked.", "slab": "Hf₂₈FH₇O₅₉, over 119 Å². The slab was cut from a glass that the learned potential PET-MAD-S 1.6 quenched from the melt, and that r²SCAN+rVV10 relaxed to zero stress. Its lower part is held, and carries three split water molecules. That potential placed the water, and annealed the slab, and r²SCAN+rVV10 then chose among several forms. Of the surface before its modification: This is one patch of 1.2 nm² of one glass, whose sites differ from each other and from other patches'. The modified layer is the lowest, in r²SCAN+rVV10 in our DFT code, of those that learned potentials proposed after 5,051 trial structures. A plasma leaves a layer that is less ordered, and often thicker. Its lattice is r²SCAN+rVV10's, from our DFT code. Its free atoms were relaxed in r²SCAN in VASP, to a largest force of 0.04 eV/Å.", "threshold_in_r²SCAN": {"eV": 25.9, "between_eV": [25.87, 27.29], "found": "where the spare energy vanishes, by interpolation", "the_Hf_leaves_just_above_it_as": "HfFO₂", "note": "After a kick of 25.87 eV, HfFO₂ comes clear, but too slowly along the normal to get away. It then still has 1.7 eV of sideways motion, and wasn't followed further, so it might bounce off, and a kick under this threshold remove it in the end."}, "the_kicked_atoms": {"about": "In r²SCAN, before the kick. Bonds are judged by distance, up to 1.25 times the covalent radii's sum, but none is counted between a compound's cations, and only one for an H on a non-metal. Bader's charges scatter by about 0.1 e between like atoms.", "kicked_mass_Da": 197.5, "depth_of_the_Hf_under_the_highest_atom_Å": 2.0, "bonds_to_the_rest_Å": {"Hf–O": [2.05, 2.05, 2.17, 2.2, 2.23]}, "bonds_within_the_group_Å": {"Hf–F": [1.91]}, "Bader_charges_e": {"the_kicked_Hf": 2.66, "the_whole_group": 1.96, "mean_of_the_atoms_that_hold_it": {"O": -1.31}}, "the_slab's_gap_on_these_k_points_eV": 4.41}, "frozen_removal_energy": {"about": "The energy to take the kicked atoms far away with every atom frozen, theirs and the slab's, as single points on the r²SCAN structure. The slab and the free atoms are each neutral, and each the lowest that a few starting spins led to. The other methods start from r²SCAN's electronic states, and only rVV10 has long-range dispersion. Nothing relaxes, so it's more than a desorption energy.", "eV": {"r²SCAN": 19.28, "r²SCAN+rVV10": 19.62, "PBEsol": 18.96, "RPBE": 17.01, "HSE06": 19.32}, "the_methods": "agree that it costs energy", "spread_eV": 2.61, "spread_%_of_r²SCAN's": 13.5, "moments_in_r²SCAN_μB": {"free HfF": 1, "the slab that is left": 3.0}}, "trials_in_r²SCAN": [{"kick_eV": 25.87, "outcome": "HfFO₂ comes clear, but would fall back", "after_fs": 414, "steps_calculated": 279, "highest_rise_of_the_group's_centre_Å": 8.35, "binding_that_remains_eV": 0.5, "spare_eV": -0.1, "drift_of_the_total_energy_%_of_the_kick": 3.6}, {"kick_eV": 27.29, "outcome": "HfFO₂ leaves", "after_fs": 301, "steps_calculated": 201, "highest_rise_of_the_group's_centre_Å": 7.97, "kinetic_energy_along_the_normal_eV": 3.89, "binding_that_remains_eV": 0.59, "spare_eV": 2.97, "gained_by_changes_of_spin_state_eV": 0.03, "drift_of_the_total_energy_%_of_the_kick": 2.7}], "the_slowest_flight_that_left": {"about": "In r²SCAN, after the kick of 27.29 eV. The rise, the kinetic energy and the pull are along the normal, for the centre of mass of the kicked atoms with any ligands that hung on them, less any that have broken away. Their moment is that within the PAW spheres, which hold only part of it.", "columns": ["fs", "rise_Å", "kinetic_energy_eV", "the_cell's_potential_energy_eV", "pull_back_eV_per_Å", "moment_μB"], "rows": [[10.3, 0.53, 25.82, 1.4, 5.05, 0.0], [20.8, 1.04, 22.59, 3.81, 7.27, 0.0], [31.3, 1.51, 18.93, 5.9, 8.11, 0.0], [44.8, 2.06, 14.48, 8.21, 7.94, 0.0], [58.3, 2.53, 11.46, 10.73, 4.3, 0.0], [73.3, 3.01, 9.08, 11.48, 6.12, 0.0], [91.3, 3.51, 7.13, 12.43, -0.69, 0.0], [110.8, 4.04, 7.85, 13.41, 2.15, 0.0], [128.8, 4.51, 6.36, 14.55, 2.46, 0.0], [149.8, 5.02, 5.83, 15.3, 0.1, 0.0], [170.8, 5.51, 4.94, 16.13, 2.6, 0.0], [194.8, 6.01, 3.81, 16.35, 1.92, 0.0], [220.3, 6.52, 4.32, 17.24, 1.45, 0.0], [245.8, 7.0, 3.16, 17.12, -0.52, 0.02], [272.8, 7.51, 3.34, 17.49, 4.09, 0.06]], "hardest_pull_eV_per_Å": 8.26, "at_a_rise_of_Å": 1.88, "as_HfFO₂_comes_clear": {"angle_from_the_normal_deg": 26, "kinetic_energy_of_its_sideways_motion_eV": 0.91, "kinetic_energy_of_its_rotation_and_vibration_eV": 0.85, "kinetic_energy_of_the_slab_eV": 4.06, "largest_move_of_an_atom_of_the_slab_Å": 1.82}}, "tests_of_the_method": {"The frozen removal energy in r²SCAN on a shifted 2×2 mesh": {"eV": 19.31, "difference_eV": 0.03, "difference_%": 0.2}}, "structure": {"about": "In Å, with atoms counted from 0.", "cell": [[11.045, 0.0, 0.0], [-0.301, 10.819, 0.0], [0.0, 0.0, 25.5]], "symbols": ["O", "O", "O", "Hf", "Hf", "O", "O", "O", "Hf", "O", "Hf", "Hf", "O", "O", "O", "O", "O", "Hf", "O", "Hf", "Hf", "O", "O", "O", "O", "O", "O", "Hf", "O", "O", "Hf", "O", "Hf", "Hf", "O", "Hf", "O", "O", "O", "Hf", "O", "H", "H", "O", "H", "H", "O", "H", "H", "O", "Hf", "O", "O", "O", "O", "O", "Hf", "Hf", "O", "O", "Hf", "O", "O", "Hf", "O", "O", "O", "O", "Hf", "O", "Hf", "O", "Hf", "O", "O", "O", "O", "Hf", "O", "Hf", "O", "Hf", "Hf", "O", "O", "O", "O", "Hf", "O", "O", "O", "O", "Hf", "F", "H"], "positions": [[4.261, 1.958, 4.916], [9.528, 8.735, 4.066], [10.165, 4.413, 4.75], [1.026, 4.792, 4.981], [-0.088, 9.996, 4.558], [4.146, 7.474, 2.655], [6.901, 8.256, 4.61], [1.971, 3.436, 3.627], [3.057, 7.979, 4.209], [5.046, 4.194, 6.951], [2.333, 1.742, 4.914], [5.618, 2.347, 6.356], [9.872, 0.572, 5.287], [7.57, 2.533, 5.751], [1.544, 9.102, 3.87], [0.983, 5.385, 6.872], [2.018, 6.307, 4.3], [8.725, 8.243, 5.782], [9.403, 6.454, 6.39], [8.717, 4.309, 6.109], [5.617, 9.168, 6.042], [10.53, 9.066, 6.431], [4.279, 2.08, 8.061], [5.564, 0.263, 6.567], [1.72, 0.124, 5.932], [3.958, 7.954, 6.117], [6.887, 7.56, 6.973], [8.797, 1.012, 6.78], [7.66, 9.826, 6.836], [9.74, 2.813, 7.216], [-0.152, 6.857, 7.828], [7.726, 4.499, 7.956], [0.732, 10.249, 7.7], [0.517, 3.438, 7.92], [1.548, 3.061, 6.13], [6.206, 5.764, 7.69], [1.466, 8.172, 7.661], [6.846, 1.814, 8.203], [5.192, 9.052, 8.168], [3.387, 7.977, 8.179], [6.962, 5.309, 5.578], [6.879, 6.044, 4.958], [6.892, 8.544, 3.691], [1.034, 0.885, 3.479], [0.503, 1.544, 3.021], [2.618, 3.776, 3.006], [4.565, 9.685, 4.312], [4.377, 10.627, 4.22], [3.936, 6.808, 2.0], [4.173, 6.14, 8.312], [4.016, 3.957, 8.747], [9.419, 8.088, 8.828], [9.934, 0.194, 8.286], [10.328, 5.056, 8.612], [5.77, 4.429, 9.622], [2.809, 10.183, 8.545], [5.141, 0.29, 8.636], [7.39, 8.715, 8.74], [0.978, 1.49, 8.365], [3.827, 2.857, 10.577], [7.471, 3.129, 9.613], [-0.057, 3.131, 10.172], [0.469, 6.848, 9.948], [5.078, 4.253, 11.739], [6.785, 6.888, 9.402], [0.47, 9.937, 9.713], [4.45, 0.221, 10.521], [6.678, 10.44, 9.567], [10.751, 1.05, 10.014], [8.406, 4.72, 10.677], [10.396, 5.159, 10.597], [8.749, 1.659, 10.392], [2.283, 10.081, 10.748], [2.047, 4.07, 9.131], [6.318, 2.547, 11.185], [7.93, 8.662, 10.926], [3.054, 8.127, 10.255], [10.282, 8.553, 10.788], [6.256, 5.759, 12.318], [7.587, 6.537, 11.186], [4.524, 2.927, 13.103], [7.677, 10.761, 11.245], [5.013, 1.239, 12.169], [1.546, 1.256, 11.098], [9.693, 10.445, 11.407], [6.655, 0.246, 12.631], [0.953, 4.938, 11.812], [1.933, 3.283, 10.996], [9.579, 6.788, 11.653], [3.424, 5.254, 11.202], [3.142, 10.639, 12.665], [1.021, 8.656, 11.8], [2.093, 6.791, 11.482], [2.681, 7.055, 13.275], [2.976, -0.387, 13.482]], "held_atoms": [0, 1, 2, 3, 4, 5, 6, 7, 8, 9, 10, 11, 12, 13, 14, 15, 16, 17, 18, 19, 20, 21, 22, 23, 24, 25, 26, 27, 28, 29, 30, 31, 32, 33, 34, 35, 36, 37, 38, 39, 40, 41, 42, 43, 44, 45, 46, 47, 48], "kicked_atoms": [92, 93], "direction_of_the_kick": [0, 0, 1], "moves_of_over_0.2_Å_by_the_end_of_the_trial_at_27.29_eV": {"O 51": [-0.17, 0.14, -0.28], "O 53": [-0.15, 0.03, -0.14], "O 54": [-0.14, -0.22, -0.01], "O 55": [-0.04, 0.17, -0.19], "O 59": [-0.11, 0.25, 1.73], "Hf 60": [-0.02, -0.01, 0.24], "O 61": [-0.09, 0.21, -0.19], "O 62": [-0.24, 0.12, -0.02], "Hf 63": [-0.23, -0.18, 1.8], "O 66": [-0.13, 0.44, -0.05], "O 69": [-0.18, -0.1, 0.28], "Hf 72": [0.13, 0.32, -0.2], "O 74": [0.26, -0.81, -0.12], "O 76": [0.22, 0.65, -0.08], "Hf 77": [-0.43, -0.11, -0.25], "O 78": [-0.32, -0.21, 0.25], "Hf 79": [-0.38, -0.1, 0.24], "O 80": [1.27, -0.47, 0.78], "Hf 82": [0.2, -0.11, 0.27], "O 83": [-0.12, 0.21, -0.02], "O 85": [-0.18, -0.58, -0.08], "O 86": [-0.26, -0.18, 0.21], "Hf 87": [-0.18, 0.02, 0.1], "O 88": [-0.26, 0.04, -0.04], "O 89": [-0.25, -0.33, 6.59], "O 90": [-0.19, 0.4, -0.01], "O 91": [0.91, -2.12, 8.33], "Hf 92": [0.74, -1.76, 8.02], "F 93": [-0.28, -3.58, 7.49], "H 94": [-0.19, 0.47, 0.01]}}, "run_times": ["r²SCAN relaxation in VASP (95 atoms): 855 s on 16 vCPUs (Intel Xeon).", "single point in VASP (r²SCAN), 6 runs (91 to 95 atoms): 195 to 2,481 s each on 16 vCPUs (AMD EPYC, Intel Xeon).", "single points of a free atom or molecule in VASP, in several spin states (r²SCAN), 3 runs (2 to 4 atoms): 103 to 243 s each on 16 vCPUs (AMD EPYC, Intel Xeon).", "a leg of a r²SCAN trajectory in VASP, 15 runs (95 atoms): 1,343 to 4,981 s each on 16 vCPUs (AMD EPYC, Intel Xeon).", "single points in VASP (r²SCAN, r²SCAN+rVV10, PBEsol, RPBE), 2 runs (93 to 95 atoms): 340 to 799 s each on 16 vCPUs (AMD EPYC).", "single points of a free atom or molecule in VASP, in several spin states (r²SCAN, r²SCAN+rVV10, PBEsol, RPBE) (2 atoms): 181 s on 16 vCPUs (AMD EPYC).", "r²SCAN single point in VASP, with Bader's charges by critic2 (95 atoms): 165 s on 16 vCPUs (AMD EPYC).", "single points in VASP (r²SCAN, HSE06), 2 runs (93 to 95 atoms): 929 to 4,909 s each on 16 vCPUs (AMD EPYC, Intel Xeon).", "single points of a free atom or molecule in VASP, in several spin states (r²SCAN, HSE06) (2 atoms): 146 s on 16 vCPUs (AMD EPYC)."]}